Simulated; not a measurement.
{"formula": "SrMg2Bi2", "space_group": "P-3m1", "property": "point defect", "of": {"defect": "C on Bi's site"}, "method": {"name": "HSE06 supercell at one k-point, with the atoms held where r²SCAN+rVV10 left them after a search in PBEsol, and corrected for its size", "program": "VASP 6.6.1, with our DFT code for the band gap and the permittivities, and pydefect 0.10.1 for the correction"}, "notes": ["Charges from +1 to −1 were calculated, in a supercell of 50 atoms whose images lie 11.5 Å apart. There, at one mean-value k-point, away from Γ, VASP relaxed nine defect structures with PBEsol, and then, with r²SCAN+rVV10, the best at each charge that the defect held. A relaxation stops, often at its first step in the second functional, once it is predicted to gain under 4 meV more in the first or 8 meV in the second, and that gain is counted. One that runs out of steps may have up to 50 meV left. The size correction (after Kumagai and Oba) uses a static permittivity of 15.0 to 16.3 by axis.", "Only the nearest neighbours are listed, so longer bonds may be left out.", "A shallow level's depth isn't the hybrid's own, since the model takes its mass and permittivity from the study in r²SCAN.", "The remaining notes are on the crystal's structure and ground state.", "The ground state's two gaps alone don't show whether spin–orbit coupling has inverted the bands.", "Without spin–orbit coupling, the gap in r²SCAN+rVV10 of a compound of Pb, Bi or Po can be far wider than the real one, as it is in PbTe and Bi₂Te₃.", "With spin–orbit coupling a gap in r²SCAN+rVV10 is usually too narrow, unless the bands are inverted, so it needn't be nearer the real one than the gap without."], "caution": "Some of these results are doubtful; see the notes after them.", "structure": {"cell": {"a": 4.798, "c": 7.936}, "sites": [["Sr", "1a", 0, 0, 0], ["Mg", "2d", "1/3", "2/3", 0.3742], ["Bi", "2d", "1/3", "2/3", 0.7467]], "relaxed_in": "r²SCAN+rVV10", "starting_structure": "a calculated one from the Materials Project"}, "values": {"host_band_gap_eV": 1.13, "stable_charges": [0, -1], "transition_levels": [{"charges": "0/-1", "above_valence_band_eV": 0.02, "below_conduction_band_eV": 1.1, "kind": "shallow acceptor"}]}, "ground_state": {"method": "r²SCAN+rVV10", "program": "our DFT code", "energy_above_hull_meV_per_atom": 0, "magnetic_order": "none"}, "notes_on_the_results": {"notes": ["VASP then ran HSE06 on two of the defect's structures and on the perfect cell, with the atoms held. Those are the states that were stable in r²SCAN or might become so, and the hybrid hasn't tested any other charge. The valence-band top is the perfect cell's highest level, moved by r²SCAN's step from its k-point to the true top, and the gap of 1.1 eV is HSE06's by our DFT code. These values leave out spin–orbit coupling, which narrows the ground state's gap by 0.57 eV.", "As the Fermi level rises through the gap, the defect's charge goes from 0 to −1. (0/−1) is shallow: no deeper state of its hole was found, and a hydrogen-like model with a calculated band mass of 0.37 free-electron masses binds it by roughly 0.021 eV. No positive state was found to be stable in the gap.", "Counting from the valence-band top, the study from r²SCAN+rVV10's energies, in the same gap, has (0/−1) shallow, about 0.021 eV from the valence-band top by a hydrogen-like model.", "At a charge of −1, it has 4 Mg at 2.22 to 2.33 Å and 1 Sr at 3.08 Å, where Bi had 4 Mg at 2.94 Å and 3 Sr at 3.42 Å (of which 2 Sr are now 3.67 to 3.70 Å away), and lies 0.4 Å off the site, and one Mg atom has moved 0.7 Å towards the defect's site.", "In HSE06 some of the charge is in a band at a charge of 0, so that state is left out.", "These further numbers aren't settled. A state at a charge of 0 isn't counted, since some of the charge is in a band. If it is counted, then by HSE06's own states, at 0 and −1, (0/−1) lies 0.08 eV above the valence-band top. The energy of so spread a hole depends on the cell. At its one k-point, the perfect crystal's highest filled level lies 0.19 eV below the valence-band top, and the hole gains up to 0.08 eV by exchange with itself."], "on_the_method": {"known_error": "Only two deep acceptors' levels were checked, which were 0.06 and 0.13 eV deeper than measured."}}, "run_times": {"this_property": ["Our DFT code, r²SCAN single point, 2 runs (5 atoms): 4 s (75 k-points) and 8 s (288 k-points) on 4 vCPUs (AMD EPYC).", "Our DFT code, r²SCAN single point with band energies, 2 runs (5 atoms, 75 k-points): 6 s (bands at 19 k-points) and 8 s (bands at 68 k-points) on 4 vCPUs (AMD EPYC).", "Our DFT code, HSE06 single point with band energies (5 atoms, 144 k-points, bands at 1 k-point): 36 s on 16 vCPUs (AMD EPYC).", "Our DFT code, r²SCAN single point with band energies (5 atoms, 144 k-points, bands at 4 k-points): 7 s on 4 vCPUs (AMD EPYC).", "Our DFT code, r²SCAN DFPT Γ-point phonons, permittivity and Born charges with their ground state (5 atoms, 196 k-points, 847-point k-mesh for the density and further k-points of its own for the field's response): 48 s on 16 vCPUs (AMD EPYC).", "pydefect, finite-size charge corrections, 8 runs: 2 to 3 s each on 4 vCPUs (AMD EPYC), summing to 17 s.", "Its runs, timed or not, include those on the perfect crystal, and the semilocal search for the defect's structures."]}}